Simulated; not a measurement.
{"formula": "Zn2Sn2As3P", "space_group": "C2", "property": "Pockels effect", "method": {"name": "r²SCAN perturbation theory for χ⁽²⁾, the Raman tensors and the Born charges, and r²SCAN+rVV10 finite displacements for the vibrations at Γ, in a clamped cell at 0 K and at low optical frequency", "program": "The DFT code, with our own scripts for combining those by Veithen, Gonze and Ghosez's formula", "known_error": "The error of these figures isn't known, since our tests against measurement counted no such run."}, "notes": ["The values leave out spin–orbit coupling."], "caution": "Some of these results are doubtful; see the notes after them.", "structure": {"cell": {"a": 12.963, "b": 5.793, "c": 5.776, "beta": 116.41}, "sites": [["Zn", "4c", 0.1207, 0, 0.8608], ["Sn", "4c", 0.1243, 0.4877, 0.3778], ["As", "2a", 0, 0.7659, 0], ["As", "4c", 0.25, 0.7416, 0.7769], ["P", "2b", 0, 0.2249, 0.5]], "relaxed_in": "r²SCAN+rVV10", "starting_structure": "a calculated one from the Open Quantum Materials Database"}, "values": {"largest_r_pm_per_V": null, "largest_n3r_pm_per_V": null, "largest_n3r_over_the_permittivity_along_the_field_pm_per_V": null}, "ground_state": {"method": "r²SCAN+rVV10", "program": "dft", "energy_above_hull_meV_per_atom": 2, "magnetic_order": "none"}, "notes_on_the_results": {"notes": ["This run failed a check, so its figures are only in these notes, as calculated, and aren't given as values. In r²SCAN+rVV10 the least direct gap is only 0.57 eV, which is too small for us to rely on a response of third order.", "The electrons' response keeps r²SCAN's own gap, which is about 0.6 eV on its k-mesh, though a mesh can miss the band edges. The cell is clamped, as above its acoustic resonances, so the part that a piezoelectric strain adds is left out.", "r in pm/V, with its electrons' and its ions' parts in brackets, and x along a, y along b and z normal to both: r₆₁ = +2.67 (+3.69, −1.02), r₁₂ = +2.64 (+3.60, −0.95), r₃₂ = −2.41 (−3.16, +0.76), r₄₃ = −2.37 (−3.09, +0.72), r₄₁ = −2.16 (−2.72, +0.55), r₆₃ = −2.10 (−2.69, +0.59), and the other independent entries are smaller.", "The largest coefficient for any polarisation of the light and direction of the field is 4.09 pm/V, for light polarised at θ = 74° from z and φ = 141° from x, and a field at θ = 74° from z and φ = 143° from x. The clamped permittivity along that field is 14.9.", "Of that coefficient, taken as positive, the electrons give +5.48 pm/V and the ions −1.39. The ions' largest parts come from the vibrations at 327 cm⁻¹ (−0.40 pm/V, with its kinetic energy 87% on P and 12% on Sn), 230 cm⁻¹ (−0.32 pm/V, with 61% on As, 28% on Sn and 10% on Zn) and 324 cm⁻¹ (−0.28 pm/V, with 83% on P).", "The electrons' refractive index n at low frequency is 3.516 for light polarised at θ = 14° from z and φ = 0° from x; 3.548 along b; 3.587 at θ = 76° from z and φ = 180° from x (x lies along a, and z is normal to a and b). A field E changes the refractive index n by −n³rE/2.", "The product n³r reaches 186 pm/V, for about the same light and field as r.", "The ratio of n³r to the clamped permittivity along the field reaches 12.5 pm/V, for about the same light and field as r.", "The k-points, the basis and the real-space grids leave an error of up to about 26% of the largest entry of χ⁽²⁾ or of the Raman tensors. That is the program's own bound, whose part from the k-points was 2 to 25 times the true error in our tests.", "The remaining notes are on the crystal's structure and ground state.", "At its size, the gap in r²SCAN+rVV10 is typically 20 to 40% too narrow, by our tests, and can be under half the real one."]}, "run_times": {"this_property": ["r²SCAN DFPT Raman tensors and χ⁽²⁾ with their ground state, 2 runs (8 atoms, 12×12×12 non-uniform k-mesh for the field's response in a reduced basis): 1.9 h (6×6×6 k-mesh) and 2.1 h (4×4×4 k-mesh) on 16 vCPUs (AMD EPYC).", "r²SCAN+rVV10 finite-difference Γ-point phonons with their ground state (8 atoms, 200 k-points): 15 min on 16 vCPUs (Intel Xeon).", "r²SCAN DFPT permittivity and Born charges with their ground state (8 atoms, 200 k-points, 6,240-point non-uniform k-mesh for the field's response in a reduced basis): 62 min on 32 vCPUs (Intel Xeon).", "Together these used 102 vCPU-hours."]}}